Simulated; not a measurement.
{"property": "binding energies and charge levels of a defect pair", "host": "wurtzite ZnO", "formula": "ZnO", "space_group": "P6_3mc", "defect": "In on a site of Zn next to a vacancy of O", "symbol": "In_Zn–v_O", "method": "The defects' values and the gaps are calculated by DFT, and not measured. The main ones are the hybrid HSE06's, with PBE0's and r²SCAN's beside them where those were obtained. The program is the DFT code, a plane-wave PAW code, at 420 eV, with one mean-value k-point in each supercell. In every functional the cell is held at r²SCAN's lattice, and the host's sites and the distances between them are r²SCAN's. At each charge r²SCAN relaxed many starts in the small cell (sites, bonds made or broken, spins and random moves), and the best of those in the main cell. HSE06 then relaxed the best few at the charges that might be stable, with further starts where a carrier might settle on one atom. PBE0, whose gap is wider, relaxed HSE06's lowest states again. Charged cells have Kumagai and Oba's correction (Phys. Rev. B 89, 195205), by our own code, with the static permittivity. Band edges are the perfect crystal's in the same functional, a hybrid's from a coarse mesh plus r²SCAN's change to a fine one, and they aren't shifted to the measured gap. As a check of the size, r²SCAN's lowest structures were relaxed again in the large cell. There is no spin–orbit coupling, dispersion term or vibrational energy. Each run's spin is collinear and fixed. Open shells with no net spin were tried only on dangling bonds in a covalent crystal, or where some moments had turned over by themselves. Holes on separate anions were mostly tried only with parallel spins, so their net spin is undecided.", "known_error": "Against 60 measured levels of pairs, most of them in Si and none a deep one in an oxide, this method's HSE06 missed by 0.09 eV on average and by at most 0.42, so close levels or spins may be in the wrong order, and 14 of the 60 came out metastable or at or beyond a band's edge. Against 18 measured binding energies HSE06 missed by 0.21 eV on average and by at most 0.74, nearly always binding too strongly. Other functionals' values weren't checked against measurements. Levels in wide-gap oxides and nitrides are probably less sure, since they move with the share of exact exchange. The large cell moved about 95% of r²SCAN's levels and bindings by 0.09 eV or less, though it tends to move a layered host's further. Searching 61 defects again, with three times the random moves, found a lower state in HSE06 for 5 of them, by 0.2 to 0.5 eV, and at 7 of 183 stable charges.", "definitions": "The two parts are nearest neighbours of their kinds of site, and an interstitial lies beside its partner or on an atom beside it. A binding energy is the separate parts' energy less the pair's, so it's positive where they attract. At a fixed charge the parts share it in the cheapest way that their counted states allow, which may leave a hole (h⁺) or an electron (e⁻) to the crystal. At a given Fermi level each has its own stable charge, and electrons come and go at that level. A neutral defect is the lowest of its neutral state and its charged ones with their carriers given to the crystal, at the band's edge or self-trapped. Each charge has the lowest sites, shape and spin that were found for it, so a level may join states on unlike sites. Levels are thermodynamic. Stable charges, structures and unlabelled values are HSE06's. A level at or just beyond an edge is of a localised state, and may lie inside the real gap, above all where HSE06's is too narrow. Another functional's values are for the same charges, from its own valence band, and may lie outside its own gap. They're left out where no such state was obtained in it, or its lowest isn't counted. A state isn't counted if a carrier has over 30% of its weight spread on the far half of the atoms, so shallow, hydrogen-like levels are missing, and such a donor or acceptor shows as charged across the gap. Nor is one in which the host breaks down at an extreme charge, by joining its anions with more holes than the parts bring or by further atoms leaving their sites, though most that have a milder charge's shape do count, as do most pairs with v_O at +2. Such states weren't searched in full. A state's energy is its cell's less the perfect cell's, with its electrons exchanged at the valence band's top and no reservoir for its atoms. Its nearest atoms are in Å from its middle. An atom's moment is the spin in its share of the cell, which can be a neighbour's dangling bond's. A small v is a vacancy.", "notes_with_values_in_HSE06_unless_they_name_another_method": [], "band_gap_eV": {"HSE06": 2.53, "PBE0": 3.21, "r2SCAN": 1.24}, "binding_energies": {"at_fixed_charge": [{"reaction": "In_Zn(+1) + v_O(+2) → In_Zn–v_O(+3)", "binding_eV": {"HSE06": -1.29, "PBE0": -1.29, "r2SCAN": -1.24, "r2SCAN_in_the_large_cell": -1.26}}, {"reaction": "In_Zn(+1) + v_O(0) → In_Zn–v_O(+1)", "binding_eV": {"HSE06": 0.57, "PBE0": 0.57, "r2SCAN": 0.49, "r2SCAN_in_the_large_cell": 0.48}}], "by_fermi_level_in_HSE06": [{"fermi_level": "the valence band's top", "reaction": "In_Zn(+1) + v_O(+2) → In_Zn–v_O(+3)", "binding_eV": {"HSE06": -1.29}}, {"fermi_level": "mid-gap", "reaction": "In_Zn(+1) + v_O(+2) + 2 e⁻ → In_Zn–v_O(+1)", "binding_eV": {"HSE06": -0.16}}, {"fermi_level": "the conduction band's bottom", "reaction": "In_Zn(+1) + v_O(0) → In_Zn–v_O(+1)", "binding_eV": {"HSE06": 0.57}}], "between_neutral_defects_in_HSE06": {"binding_eV": {"HSE06": 0.57}, "with_their_carriers_in_the_crystal": ["In_Zn–v_O(+1)", "In_Zn(+1)"]}, "further_apart_in_r2SCAN": {"charge": 3, "about": "Some pairings beyond nearest neighbours, on the nearest pair's kinds of site, each relaxed once at its spin, with no search. A negative energy means that it's bound more strongly.", "pairings": [{"sites_apart_Å": 3.23, "energy_above_the_nearest_pair_eV": {"r2SCAN": -0.41}}, {"sites_apart_Å": 3.79, "energy_above_the_nearest_pair_eV": {"r2SCAN": -0.57}}, {"sites_apart_Å": 4.57, "energy_above_the_nearest_pair_eV": {"r2SCAN": -0.57}}, {"sites_apart_Å": 4.57, "energy_above_the_nearest_pair_eV": {"r2SCAN": -0.56}}]}}, "stable_charges_in_HSE06": [3, 1], "charge_transition_levels": [{"transition": "(+3/+1)", "above_valence_band_eV": {"HSE06": 0.7, "PBE0": 1.07, "r2SCAN": -0.19, "r2SCAN_in_the_large_cell": -0.21}, "below_conduction_band_in_HSE06_eV": 1.83}], "levels_of_metastable_charges_between": [{"transition": "(+3/+2)", "above_valence_band_eV": {"HSE06": 0.89, "r2SCAN": -0.09}, "below_conduction_band_in_HSE06_eV": 1.64}, {"transition": "(+2/+1)", "above_valence_band_eV": {"HSE06": 0.51, "r2SCAN": -0.28}, "below_conduction_band_in_HSE06_eV": 2.02}], "parts_alone": {"In_Zn": {"stable_charges_in_HSE06": [1], "charge_transition_levels": []}, "v_O": {"stable_charges_in_HSE06": [2, 0], "charge_transition_levels": [{"transition": "(+2/0)", "above_valence_band_eV": {"HSE06": 1.63, "PBE0": 2.0, "r2SCAN": 0.67, "r2SCAN_in_the_large_cell": 0.66}, "below_conduction_band_in_HSE06_eV": 0.9}], "levels_of_metastable_charges_between": [{"transition": "(+2/+1)", "above_valence_band_eV": {"HSE06": 1.9, "PBE0": 2.27, "r2SCAN": 0.96, "r2SCAN_in_the_large_cell": 0.95}, "below_conduction_band_in_HSE06_eV": 0.63}, {"transition": "(+1/0)", "above_valence_band_eV": {"HSE06": 1.36, "PBE0": 1.73, "r2SCAN": 0.39, "r2SCAN_in_the_large_cell": 0.38}, "below_conduction_band_in_HSE06_eV": 1.17}]}}, "states": [{"method": "HSE06", "charge": 3, "stable_for_fermi_levels_eV": [0.0, 0.7], "net_spin_μB": 0, "structure": "One In lies 0.71 Å from a 4-fold site of Zn, with 4 O at 2.00 to 2.24 Å. A 4-fold site of O is empty, 2.69 Å from the In.", "energy_eV": {"HSE06": -1717.72}, "of_which_Kumagai_Oba_correction_eV": 1.63, "nearest_atoms": ["In 0.00 0.00 -1.34", "O 1.73 -1.00 -1.30", "O -1.73 -1.00 -1.30", "O 0.00 2.00 -1.30", "O 0.00 0.00 -3.59", "Zn 2.00 -1.17 2.12", "Zn -2.00 -1.17 2.12", "Zn 0.00 2.33 2.15"], "next_state_found": {"method": "HSE06", "higher_by_eV": {"HSE06": 0.1}, "net_spin_μB": 0, "structure": "One In lies 0.31 Å from a 4-fold site of Zn, with 4 O at 2.02 to 2.17 Å. A 4-fold site of O is empty, 2.13 Å from the In. Of the host's other atoms, these have drawn apart: O–Zn from 1.98 to 3.35 Å."}}, {"method": "HSE06", "charge": 2, "stable_for_fermi_levels_eV": null, "net_spin_μB": 1, "structure": "One In lies on a 4-fold site of Zn, with 3 O at 2.07 to 2.08 Å. A 4-fold site of O is empty, 1.74 Å from the In. Its largest moments, in μB, are 0.38 on In.", "energy_eV": {"HSE06": -1716.833}, "of_which_Kumagai_Oba_correction_eV": 0.794}, {"method": "HSE06", "charge": 1, "stable_for_fermi_levels_eV": [0.7, 2.53], "net_spin_μB": 0, "structure": "One In lies 0.42 Å from a 4-fold site of Zn, with 3 O at 2.12 to 2.13 Å. A 4-fold site of O is empty, 1.55 Å from the In.", "energy_eV": {"HSE06": -1716.322}, "of_which_Kumagai_Oba_correction_eV": 0.228, "nearest_atoms": ["In 0.64 -0.37 0.24", "Zn -0.64 2.26 0.40", "Zn -2.28 -0.58 0.40", "Zn -0.64 0.37 -2.34", "O 0.95 -2.40 -0.25", "O 2.56 0.37 -0.25", "O 0.95 -0.55 2.34"], "next_state_found": {"method": "HSE06", "higher_by_eV": {"HSE06": 0.07}, "net_spin_μB": 0, "structure": "One In lies 0.42 Å from a 4-fold site of Zn, with 3 O at 2.12 Å. A 4-fold site of O is empty, 1.56 Å from the In."}}], "search": {"charges_tried": [-1, 0, 1, 2, 3], "r2SCAN_relaxations_in_the_small_cell": 227, "r2SCAN_relaxations_in_the_main_cell": 21, "HSE06_relaxations": 9}, "host_crystal": {"lattice": "relaxed in r²SCAN", "primitive_cell_Å": ["3.2351 0.0000 0.0000", "-1.6176 2.8017 0.0000", "0.0000 0.0000 5.2112"], "atoms_Å": ["Zn 0.0000 1.8678 5.2096", "Zn 1.6176 0.9339 2.6040", "O 0.0000 1.8678 1.9767", "O 1.6176 0.9339 4.5823"], "static_permittivity_in_r2SCAN_xx_yy_zz": [8.8, 8.8, 9.7], "supercells": {"small": {"atoms": 72, "nearest_image_Å": 10}, "main": {"atoms": 140, "nearest_image_Å": 12.4, "matrix": [[2, 4, -1], [1, -3, -1], [-4, -3, -1]], "k_point": [0.23, -0.23, 0.25]}, "large": {"atoms": 280, "nearest_image_Å": 16}}}, "run_times": ["search of many r²SCAN relaxations, four at a time, in the small cell, 10 runs (71 to 72 atoms): 297 to 931 s each on 16 vCPUs (AMD EPYC).", "r²SCAN relaxation, in the main cell, 27 runs: 40 to 241 s each on 8 vCPUs (AMD EPYC).", "HSE06 band edges, in the primitive cell (4 atoms): 8 s on 32 vCPUs (AMD EPYC).", "r²SCAN band edges, in the primitive cell, 2 runs (4 atoms): 5 to 10 s each on 32 vCPUs (AMD EPYC).", "HSE06 relaxation, in the main cell, 10 runs: 5 to 13 s each on one H100.", "r²SCAN relaxation, in the large cell: 57 s on 32 vCPUs (AMD EPYC).", "r²SCAN relaxation, in the large cell, 2 runs: 5 to 6 s each on one H100.", "PBE0 relaxation, in the main cell, 3 runs: 5 to 6 s each on one H100.", "PBE0 band edges, in the primitive cell (4 atoms): 7 s on 32 vCPUs (AMD EPYC)."]}